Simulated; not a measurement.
{"series": "A radical breaks one of a surface atom's bonds (the surface: amorphous SiO₂ with 4.1 F per nm²; the site: 2; the bond: to *O (a back bond); the atom's end groups: F₃; the atom's bonds to the solid: 1; the atom that the radical attacks: the reacting one; the earlier steps: 1 × HF)", "what_changes": "the etchant", "about": "These values are gathered from the members' own records, and the series may have further members that aren't given here. A pair of members is compared in the methods that have both. The methods disagree on it if two put it in opposite orders, each by more than any stated margin, and it's otherwise too close to tell if one is within that margin. Signs are counted likewise. A percentage is null where the mean size is within the margin. Agreement between methods doesn't show that they're right.", "quantities": [{"quantity": "the barrier from the lowest earlier minimum on the surface to the saddle, in eV", "methods_and_checks": ["Plane-wave PAW DFT on slabs in the DFT code, with no zero-point terms. A learned potential proposed the structures, r²SCAN+rVV10 converged them, and any other method is a single point on those. For five abstractions of H from silanes and germane by H or Br atoms in the gas, whose measured activation energies are 0.03 to 0.22 eV, r²SCAN+rVV10 and HSE06-D3(BJ) gave no barrier, and CCSD(T) on r²SCAN+rVV10's paths was 67% too low, so all missed our mark. The highest step of one atom's removal didn't predict the measured activation energies of eight whole etches of Si and SiO₂, and missed our mark. Three of those, all by halogens or their atoms, had a stage for which no path to a stable product was found, and the other five were off by 0.8 eV on average (about 80%). RPBE has no dispersion term, so can put a state that dispersion binds, as it does a large adsorbed molecule, far too high. The methods' agreement is therefore also counted without it. A value “on a cluster” is a hybrid's on the slab, corrected to the named method on a cluster that is cut from it, and so isn't independent of that hybrid's."], "members": [{"member": "CF₃", "note": "Its own record lists a doubt.", "r²SCAN+rVV10": 2.86, "CCSD(T) on a cluster": 3.1, "HSE06-D3(BJ)": 2.95, "rev-vdW-DF2": 2.58, "RPBE": 2.36, "ωB97M-V on a cluster": 2.85}, {"member": "Cl", "note": "Its own record lists a doubt.", "r²SCAN+rVV10": 1.05, "CCSD(T) on a cluster": 1.59, "HSE06-D3(BJ)": 1.16, "rev-vdW-DF2": 0.94, "RPBE": 0.88, "ωB97M-V": 1.33}, {"member": "F", "note": "Its own record lists a doubt. It counts from an adsorbed form off the path, and 0.08 eV of it in r²SCAN+rVV10 is only the rise from there to the path's start. Its path was found by leading the etchant in along one line, and a free one may react elsewhere first.", "r²SCAN+rVV10": 0.08, "CCSD(T) on a cluster": 0.37, "HSE06-D3(BJ)": 0.1, "rev-vdW-DF2": 0.05, "RPBE": 0.03, "ωB97M-V on a cluster": 0.14}], "agreement": {"margin": 0.03, "all methods but CCSD(T) on a cluster and RPBE and ωB97M-V on a cluster": {"on_each_member's_sign": {"agree": 3, "disagree": 0}, "on_each_pair's_order": {"agree": 3, "disagree": 0}}, "all methods": {"on_each_member's_sign": {"agree": 2, "disagree": 0, "too_close_to_tell": 1}, "on_each_pair's_order": {"agree": 3, "disagree": 0}}, "HSE06-D3(BJ) against r²SCAN+rVV10": {"on_each_member's_sign": {"agree": 3, "disagree": 0}, "on_each_pair's_order": {"agree": 3, "disagree": 0}, "mean_difference": 0.0733, "mean_absolute_difference_as_percent_of_the_mean_size": 5.5, "mean_absolute_difference_in_changes_between_members_as_percent_of_their_mean_size": 3.2}, "rev-vdW-DF2 against r²SCAN+rVV10": {"on_each_member's_sign": {"agree": 3, "disagree": 0}, "on_each_pair's_order": {"agree": 3, "disagree": 0}, "mean_difference": -0.14, "mean_absolute_difference_as_percent_of_the_mean_size": 10.5, "mean_absolute_difference_in_changes_between_members_as_percent_of_their_mean_size": 9.0}, "CCSD(T) on a cluster against r²SCAN+rVV10": {"on_each_member's_sign": {"agree": 3, "disagree": 0}, "on_each_pair's_order": {"agree": 3, "disagree": 0}, "mean_difference": 0.357, "mean_absolute_difference_as_percent_of_the_mean_size": 26.8, "mean_absolute_difference_in_changes_between_members_as_percent_of_their_mean_size": 10.8}, "RPBE against r²SCAN+rVV10": {"on_each_member's_sign": {"agree": 2, "disagree": 0, "too_close_to_tell": 1}, "on_each_pair's_order": {"agree": 3, "disagree": 0}, "mean_difference": -0.24, "mean_absolute_difference_as_percent_of_the_mean_size": 18.0, "mean_absolute_difference_in_changes_between_members_as_percent_of_their_mean_size": 16.2}, "ωB97M-V on a cluster against r²SCAN+rVV10": {"on_each_member's_sign": {"agree": 2, "disagree": 0}, "on_each_pair's_order": {"agree": 1, "disagree": 0}, "mean_difference": 0.025, "mean_absolute_difference_as_percent_of_the_mean_size": 2.4, "mean_absolute_difference_in_changes_between_members_as_percent_of_their_mean_size": 2.5}}}, {"quantity": "the largest rise on the whole way from the reactants to the products, any desorption included, in eV", "methods_and_checks": ["Plane-wave PAW DFT on slabs in the DFT code, with no zero-point terms. A learned potential proposed the structures, r²SCAN+rVV10 converged them, and any other method is a single point on those. For five abstractions of H from silanes and germane by H or Br atoms in the gas, whose measured activation energies are 0.03 to 0.22 eV, r²SCAN+rVV10 and HSE06-D3(BJ) gave no barrier, and CCSD(T) on r²SCAN+rVV10's paths was 67% too low, so all missed our mark. The highest step of one atom's removal didn't predict the measured activation energies of eight whole etches of Si and SiO₂, and missed our mark. Three of those, all by halogens or their atoms, had a stage for which no path to a stable product was found, and the other five were off by 0.8 eV on average (about 80%). RPBE has no dispersion term, so can put a state that dispersion binds, as it does a large adsorbed molecule, far too high. The methods' agreement is therefore also counted without it. A value “on a cluster” is a hybrid's on the slab, corrected to the named method on a cluster that is cut from it, and so isn't independent of that hybrid's."], "members": [{"member": "CF₃", "note": "Its own record lists a doubt.", "r²SCAN+rVV10": 3.05, "CCSD(T) on a cluster": 3.1, "HSE06-D3(BJ)": 2.95, "rev-vdW-DF2": 2.67, "RPBE": 2.68, "ωB97M-V on a cluster": 2.88}, {"member": "Cl", "note": "Its own record lists a doubt.", "r²SCAN+rVV10": 1.5, "CCSD(T) on a cluster": 1.79, "HSE06-D3(BJ)": 1.51, "rev-vdW-DF2": 1.38, "RPBE": 0.99, "ωB97M-V": 1.6}, {"member": "F", "note": "Its own record lists a doubt. Its path was found by leading the etchant in along one line, and a free one may react elsewhere first.", "r²SCAN+rVV10": 0.28, "CCSD(T) on a cluster": 0.37, "HSE06-D3(BJ)": 0.25, "rev-vdW-DF2": 0.15, "RPBE": 0.03, "ωB97M-V on a cluster": 0.29}], "agreement": {"margin": 0.03, "all methods but CCSD(T) on a cluster and RPBE and ωB97M-V on a cluster": {"on_each_member's_sign": {"agree": 3, "disagree": 0}, "on_each_pair's_order": {"agree": 3, "disagree": 0}}, "all methods": {"on_each_member's_sign": {"agree": 2, "disagree": 0, "too_close_to_tell": 1}, "on_each_pair's_order": {"agree": 3, "disagree": 0}}, "HSE06-D3(BJ) against r²SCAN+rVV10": {"on_each_member's_sign": {"agree": 3, "disagree": 0}, "on_each_pair's_order": {"agree": 3, "disagree": 0}, "mean_difference": -0.04, "mean_absolute_difference_as_percent_of_the_mean_size": 2.9, "mean_absolute_difference_in_changes_between_members_as_percent_of_their_mean_size": 4.0}, "rev-vdW-DF2 against r²SCAN+rVV10": {"on_each_member's_sign": {"agree": 3, "disagree": 0}, "on_each_pair's_order": {"agree": 3, "disagree": 0}, "mean_difference": -0.21, "mean_absolute_difference_as_percent_of_the_mean_size": 13.0, "mean_absolute_difference_in_changes_between_members_as_percent_of_their_mean_size": 9.4}, "CCSD(T) on a cluster against r²SCAN+rVV10": {"on_each_member's_sign": {"agree": 3, "disagree": 0}, "on_each_pair's_order": {"agree": 3, "disagree": 0}, "mean_difference": 0.143, "mean_absolute_difference_as_percent_of_the_mean_size": 8.9, "mean_absolute_difference_in_changes_between_members_as_percent_of_their_mean_size": 8.7}, "RPBE against r²SCAN+rVV10": {"on_each_member's_sign": {"agree": 2, "disagree": 0, "too_close_to_tell": 1}, "on_each_pair's_order": {"agree": 3, "disagree": 0}, "mean_difference": -0.377, "mean_absolute_difference_as_percent_of_the_mean_size": 23.4, "mean_absolute_difference_in_changes_between_members_as_percent_of_their_mean_size": 9.4}, "ωB97M-V on a cluster against r²SCAN+rVV10": {"on_each_member's_sign": {"agree": 2, "disagree": 0}, "on_each_pair's_order": {"agree": 1, "disagree": 0}, "mean_difference": -0.08, "mean_absolute_difference_as_percent_of_the_mean_size": 5.4, "mean_absolute_difference_in_changes_between_members_as_percent_of_their_mean_size": 6.5}}}, {"quantity": "the saddle's energy from the gas, in eV", "methods_and_checks": ["Plane-wave PAW DFT on slabs in the DFT code, with no zero-point terms. A learned potential proposed the structures, r²SCAN+rVV10 converged them, and any other method is a single point on those. For five abstractions of H from silanes and germane by H or Br atoms in the gas, whose measured activation energies are 0.03 to 0.22 eV, r²SCAN+rVV10 and HSE06-D3(BJ) gave no barrier, and CCSD(T) on r²SCAN+rVV10's paths was 67% too low, so all missed our mark. The highest step of one atom's removal didn't predict the measured activation energies of eight whole etches of Si and SiO₂, and missed our mark. Three of those, all by halogens or their atoms, had a stage for which no path to a stable product was found, and the other five were off by 0.8 eV on average (about 80%). RPBE has no dispersion term, so can put a state that dispersion binds, as it does a large adsorbed molecule, far too high. The methods' agreement is therefore also counted without it. A value “on a cluster” is a hybrid's on the slab, corrected to the named method on a cluster that is cut from it, and so isn't independent of that hybrid's."], "members": [{"member": "CF₃", "note": "Its own record lists a doubt.", "r²SCAN+rVV10": 2.48, "CCSD(T) on a cluster": 2.84, "HSE06-D3(BJ)": 2.7, "rev-vdW-DF2": 2.31, "RPBE": 2.68, "ωB97M-V on a cluster": 2.59}, {"member": "Cl", "note": "Its own record lists a doubt.", "r²SCAN+rVV10": 0.8, "CCSD(T) on a cluster": 1.41, "HSE06-D3(BJ)": 0.99, "rev-vdW-DF2": 0.71, "RPBE": 0.99, "ωB97M-V": 1.14}, {"member": "F", "note": "Its own record lists a doubt. Its path was found by leading the etchant in along one line, and a free one may react elsewhere first.", "r²SCAN+rVV10": -0.29, "CCSD(T) on a cluster": 0.25, "HSE06-D3(BJ)": -0.02, "rev-vdW-DF2": -0.48, "RPBE": -0.16, "ωB97M-V on a cluster": 0.03}], "agreement": {"margin": 0.03, "all methods but CCSD(T) on a cluster and RPBE and ωB97M-V on a cluster": {"on_each_member's_sign": {"agree": 2, "disagree": 0, "too_close_to_tell": 1}, "on_each_pair's_order": {"agree": 3, "disagree": 0}}, "all methods": {"on_each_member's_sign": {"agree": 2, "disagree": 1}, "on_each_pair's_order": {"agree": 3, "disagree": 0}}, "HSE06-D3(BJ) against r²SCAN+rVV10": {"on_each_member's_sign": {"agree": 2, "disagree": 0, "too_close_to_tell": 1}, "on_each_pair's_order": {"agree": 3, "disagree": 0}, "mean_difference": 0.227, "mean_absolute_difference_as_percent_of_the_mean_size": 19.0, "mean_absolute_difference_in_changes_between_members_as_percent_of_their_mean_size": 2.9}, "rev-vdW-DF2 against r²SCAN+rVV10": {"on_each_member's_sign": {"agree": 3, "disagree": 0}, "on_each_pair's_order": {"agree": 3, "disagree": 0}, "mean_difference": -0.15, "mean_absolute_difference_as_percent_of_the_mean_size": 12.6, "mean_absolute_difference_in_changes_between_members_as_percent_of_their_mean_size": 3.6}, "CCSD(T) on a cluster against r²SCAN+rVV10": {"on_each_member's_sign": {"agree": 2, "disagree": 1}, "on_each_pair's_order": {"agree": 3, "disagree": 0}, "mean_difference": 0.503, "mean_absolute_difference_as_percent_of_the_mean_size": 42.3, "mean_absolute_difference_in_changes_between_members_as_percent_of_their_mean_size": 9.0}, "RPBE against r²SCAN+rVV10": {"on_each_member's_sign": {"agree": 3, "disagree": 0}, "on_each_pair's_order": {"agree": 3, "disagree": 0}, "mean_difference": 0.173, "mean_absolute_difference_as_percent_of_the_mean_size": 14.6, "mean_absolute_difference_in_changes_between_members_as_percent_of_their_mean_size": 2.5}, "ωB97M-V on a cluster against r²SCAN+rVV10": {"on_each_member's_sign": {"agree": 1, "disagree": 0, "too_close_to_tell": 1}, "on_each_pair's_order": {"agree": 1, "disagree": 0}, "mean_difference": 0.215, "mean_absolute_difference_as_percent_of_the_mean_size": 15.5, "mean_absolute_difference_in_changes_between_members_as_percent_of_their_mean_size": 7.6}}}, {"quantity": "the adsorption energy, in eV", "methods_and_checks": ["Plane-wave PAW DFT on slabs in the DFT code, with no zero-point terms. A learned potential proposed the structures, r²SCAN+rVV10 converged them, and any other method is a single point on those. For five abstractions of H from silanes and germane by H or Br atoms in the gas, whose measured activation energies are 0.03 to 0.22 eV, r²SCAN+rVV10 and HSE06-D3(BJ) gave no barrier, and CCSD(T) on r²SCAN+rVV10's paths was 67% too low, so all missed our mark. The highest step of one atom's removal didn't predict the measured activation energies of eight whole etches of Si and SiO₂, and missed our mark. Three of those, all by halogens or their atoms, had a stage for which no path to a stable product was found, and the other five were off by 0.8 eV on average (about 80%). RPBE has no dispersion term, so can put a state that dispersion binds, as it does a large adsorbed molecule, far too high. The methods' agreement is therefore also counted without it. A value “on a cluster” is a hybrid's on the slab, corrected to the named method on a cluster that is cut from it, and so isn't independent of that hybrid's."], "members": [{"member": "CF₃", "note": "Its own record lists a doubt.", "r²SCAN+rVV10": -0.38, "CCSD(T) on a cluster": -0.26, "HSE06-D3(BJ)": -0.26, "rev-vdW-DF2": -0.27, "RPBE": 0.32, "ωB97M-V on a cluster": -0.26}, {"member": "Cl", "note": "Its own record lists a doubt.", "r²SCAN+rVV10": -0.25, "CCSD(T) on a cluster": -0.18, "HSE06-D3(BJ)": -0.17, "rev-vdW-DF2": -0.23, "RPBE": 0.11, "ωB97M-V": -0.19}, {"member": "F", "note": "Its own record lists a doubt.", "r²SCAN+rVV10": -0.37, "CCSD(T) on a cluster": -0.11, "HSE06-D3(BJ)": -0.12, "rev-vdW-DF2": -0.53, "RPBE": -0.19, "ωB97M-V on a cluster": -0.12}], "agreement": {"margin": 0.03, "all methods but CCSD(T) on a cluster and RPBE and ωB97M-V on a cluster": {"on_each_member's_sign": {"agree": 3, "disagree": 0}, "on_each_pair's_order": {"agree": 1, "disagree": 2}}, "all methods": {"on_each_member's_sign": {"agree": 1, "disagree": 2}, "on_each_pair's_order": {"agree": 0, "disagree": 3}}, "HSE06-D3(BJ) against r²SCAN+rVV10": {"on_each_member's_sign": {"agree": 3, "disagree": 0}, "on_each_pair's_order": {"agree": 1, "disagree": 1, "too_close_to_tell": 1}, "mean_difference": 0.15, "mean_absolute_difference_as_percent_of_the_mean_size": 45.0, "mean_absolute_difference_in_changes_between_members_as_percent_of_their_mean_size": 130.8}, "rev-vdW-DF2 against r²SCAN+rVV10": {"on_each_member's_sign": {"agree": 3, "disagree": 0}, "on_each_pair's_order": {"agree": 2, "disagree": 0, "too_close_to_tell": 1}, "mean_difference": -0.01, "mean_absolute_difference_as_percent_of_the_mean_size": 29.0, "mean_absolute_difference_in_changes_between_members_as_percent_of_their_mean_size": 207.7}, "CCSD(T) on a cluster against r²SCAN+rVV10": {"on_each_member's_sign": {"agree": 3, "disagree": 0}, "on_each_pair's_order": {"agree": 1, "disagree": 1, "too_close_to_tell": 1}, "mean_difference": 0.15, "mean_absolute_difference_as_percent_of_the_mean_size": 45.0, "mean_absolute_difference_in_changes_between_members_as_percent_of_their_mean_size": 146.2}, "RPBE against r²SCAN+rVV10": {"on_each_member's_sign": {"agree": 1, "disagree": 2}, "on_each_pair's_order": {"agree": 1, "disagree": 1, "too_close_to_tell": 1}, "mean_difference": 0.413, "mean_absolute_difference_as_percent_of_the_mean_size": 124.0, "mean_absolute_difference_in_changes_between_members_as_percent_of_their_mean_size": 400.0}, "ωB97M-V on a cluster against r²SCAN+rVV10": {"on_each_member's_sign": {"agree": 2, "disagree": 0}, "on_each_pair's_order": {"agree": 0, "disagree": 0, "too_close_to_tell": 1}, "mean_difference": 0.185, "mean_absolute_difference_as_percent_of_the_mean_size": 49.3, "mean_absolute_difference_in_changes_between_members_as_percent_of_their_mean_size": null}}}, {"quantity": "the reaction energy, in eV", "methods_and_checks": ["Plane-wave PAW DFT on slabs in the DFT code, with no zero-point terms. A learned potential proposed the structures, r²SCAN+rVV10 converged them, and any other method is a single point on those. For five abstractions of H from silanes and germane by H or Br atoms in the gas, whose measured activation energies are 0.03 to 0.22 eV, r²SCAN+rVV10 and HSE06-D3(BJ) gave no barrier, and CCSD(T) on r²SCAN+rVV10's paths was 67% too low, so all missed our mark. The highest step of one atom's removal didn't predict the measured activation energies of eight whole etches of Si and SiO₂, and missed our mark. Three of those, all by halogens or their atoms, had a stage for which no path to a stable product was found, and the other five were off by 0.8 eV on average (about 80%). RPBE has no dispersion term, so can put a state that dispersion binds, as it does a large adsorbed molecule, far too high. The methods' agreement is therefore also counted without it. A value “on a cluster” is a hybrid's on the slab, corrected to the named method on a cluster that is cut from it, and so isn't independent of that hybrid's."], "members": [{"member": "CF₃", "note": "Its own record lists a doubt.", "r²SCAN+rVV10": 2.67, "CCSD(T) on a cluster": 2.8, "HSE06-D3(BJ)": 2.68, "rev-vdW-DF2": 2.41, "RPBE": 2.08, "ωB97M-V on a cluster": 2.62}, {"member": "Cl", "note": "Its own record lists a doubt.", "r²SCAN+rVV10": 1.24, "CCSD(T) on a cluster": 1.61, "HSE06-D3(BJ)": 1.34, "rev-vdW-DF2": 1.14, "RPBE": 0.74, "ωB97M-V": 1.41}, {"member": "F", "note": "Its own record lists a doubt.", "r²SCAN+rVV10": -0.72, "CCSD(T) on a cluster": -0.49, "HSE06-D3(BJ)": -0.54, "rev-vdW-DF2": -0.98, "RPBE": -1.21, "ωB97M-V on a cluster": -0.53}], "agreement": {"margin": 0.03, "all methods but CCSD(T) on a cluster and RPBE and ωB97M-V on a cluster": {"on_each_member's_sign": {"agree": 3, "disagree": 0}, "on_each_pair's_order": {"agree": 3, "disagree": 0}}, "all methods": {"on_each_member's_sign": {"agree": 3, "disagree": 0}, "on_each_pair's_order": {"agree": 3, "disagree": 0}}, "HSE06-D3(BJ) against r²SCAN+rVV10": {"on_each_member's_sign": {"agree": 3, "disagree": 0}, "on_each_pair's_order": {"agree": 3, "disagree": 0}, "mean_difference": 0.0967, "mean_absolute_difference_as_percent_of_the_mean_size": 6.3, "mean_absolute_difference_in_changes_between_members_as_percent_of_their_mean_size": 5.0}, "rev-vdW-DF2 against r²SCAN+rVV10": {"on_each_member's_sign": {"agree": 3, "disagree": 0}, "on_each_pair's_order": {"agree": 3, "disagree": 0}, "mean_difference": -0.207, "mean_absolute_difference_as_percent_of_the_mean_size": 13.4, "mean_absolute_difference_in_changes_between_members_as_percent_of_their_mean_size": 4.7}, "CCSD(T) on a cluster against r²SCAN+rVV10": {"on_each_member's_sign": {"agree": 3, "disagree": 0}, "on_each_pair's_order": {"agree": 3, "disagree": 0}, "mean_difference": 0.243, "mean_absolute_difference_as_percent_of_the_mean_size": 15.8, "mean_absolute_difference_in_changes_between_members_as_percent_of_their_mean_size": 7.1}, "RPBE against r²SCAN+rVV10": {"on_each_member's_sign": {"agree": 3, "disagree": 0}, "on_each_pair's_order": {"agree": 3, "disagree": 0}, "mean_difference": -0.527, "mean_absolute_difference_as_percent_of_the_mean_size": 34.1, "mean_absolute_difference_in_changes_between_members_as_percent_of_their_mean_size": 2.9}, "ωB97M-V on a cluster against r²SCAN+rVV10": {"on_each_member's_sign": {"agree": 2, "disagree": 0}, "on_each_pair's_order": {"agree": 1, "disagree": 0}, "mean_difference": 0.07, "mean_absolute_difference_as_percent_of_the_mean_size": 7.1, "mean_absolute_difference_in_changes_between_members_as_percent_of_their_mean_size": 7.1}}}]}